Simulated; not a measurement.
{"formula": "YHfPd4Al2", "space_group": "P-6m2", "property": "relaxed structure and formation energy", "method": {"name": "r²SCAN", "program": "dft", "known_error": "On alloys and other crystals with few anions or none in our tests, it missed measured formation enthalpies by 0.05 eV per atom and volumes by 1.5% on average. Its competing phases and elements may have used any of our builds. Put on one zero, their energies agreed within 0.13 meV per atom in nine of ten, but about one magnetic run in fifty ended in another state."}, "notes": ["A learned potential took the relaxation's first steps, and DFT finished it. No distortion of lower symmetry was looked for, except any that an order of spins or orbitals brings, so the crystal may be unstable against one.", "The values with spin–orbit coupling rest on a further run, with no atom moved. All the others leave it out.", "The hull is built from a list of measured and predicted phases of these elements, in the same method. Most of those were relaxed by a learned potential and then loosely by DFT, which in a few left the potential's cell as it was.", "In our tests the cohesive energies of 22 transition metals missed by 0.4 eV per atom on average, and a compound carries its elements' errors in proportion.", "The states at the Fermi level are averaged over about 0.1 eV.", "A label such as Pd1 counts that element's sites, in the structure's order.", "The formation energy is relative to hcp Y (ferromagnetic in r²SCAN, unlike the real metal; the moments lower that metal by about 40 meV per Y atom), hcp Hf, fcc Pd (ferromagnetic in r²SCAN, unlike the real metal; the moments lower that metal by about 10 meV per Pd atom) and fcc Al.", "Our list of phases has no other structure of this formula, so none was compared."], "structure": {"cell": {"a": 4.301, "c": 8.879}, "sites": [["Y", "1a", 0, 0, 0], ["Hf", "1d", "1/3", "2/3", 0.5], ["Pd", "2g", 0, 0, 0.344], ["Pd", "2h", "1/3", "2/3", 0.1798], ["Al", "2i", "2/3", "1/3", 0.2626]], "relaxed_in": "r²SCAN", "before_relaxation": {"source": "a calculated one from the Open Quantum Materials Database", "space_group": "P-6m2", "cell": {"a": 4.326, "c": 8.913}, "sites": [["Y", "1a", 0, 0, 0], ["Hf", "1d", "1/3", "2/3", 0.5], ["Pd", "2g", 0, 0, 0.3438], ["Pd", "2h", "1/3", "2/3", 0.1793], ["Al", "2i", "2/3", "1/3", 0.2617]]}}, "values": {"formation_energy_eV_per_atom": -0.89, "energy_above_hull_meV_per_atom": 11, "cohesive_energy_eV_per_atom": 5.15, "band_gap_eV": 0.0, "states_at_fermi_level_per_eV_per_atom": 0.59, "unenhanced_sommerfeld_coefficient_mJ_per_K2_per_mol_of_atoms": 1.4, "density_g_per_cm3": 8.72, "volume_Å3_per_atom": 17.78, "magnetic_order": "none", "formation_energy_with_spin_orbit_eV_per_atom": -0.889, "band_gap_with_spin_orbit_eV": 0.0, "states_at_fermi_level_with_spin_orbit_per_eV_per_atom": 0.6, "dimensions_of_bonding": 3, "is_polar": false, "nearest_neighbours_Å": {"Pd–Al": 2.59, "Hf–Pd": 2.84, "Y–Pd": 2.95}, "neighbours": {"Y": "8 Pd (6 at 2.95 and 2 at 3.05 Å) and 6 Al at 3.41 Å", "Hf": "8 Pd at 2.84 Å and 6 Al at 3.26 Å", "Pd1": "3 Al at 2.59 Å, 4 Pd (1 at 2.77 and 3 at 2.88 Å), 3 Hf at 2.84 Å and 1 Y at 3.05 Å", "Pd2": "3 Al at 2.59 Å, 1 Hf at 2.84 Å, 4 Pd (3 at 2.88 and 1 at 3.19 Å) and 3 Y at 2.95 Å", "Al": "6 Pd at 2.59 Å, 3 Hf at 3.26 Å and 3 Y at 3.41 Å"}, "lowest_mixture_of_other_formulas": [{"formula": "YPd3Al2", "space_group": "P6_3/mmc", "share_of_atoms": 0.45, "formation_energy_eV_per_atom": -0.964, "structure_is_from": "OQMD"}, {"formula": "Hf3Pd5", "space_group": "P4/mmm", "share_of_atoms": 0.2, "formation_energy_eV_per_atom": -0.797, "structure_is_by_analogy": true}, {"formula": "YPd2Al", "space_group": "P6_3/mmc", "share_of_atoms": 0.2, "formation_energy_eV_per_atom": -0.962, "structure_is_from": "the Materials Project"}, {"formula": "HfPdAl", "space_group": "P-62c", "share_of_atoms": 0.15, "formation_energy_eV_per_atom": -0.77, "structure_is_by_analogy": true}], "energy_above_that_mixture_meV_per_atom": 11}, "notes_on_the_results": {"notes": ["No lower state came from starting with parallel spins."]}, "run_times": {"relaxation_and_ground_state": ["The learned potential PET-MAD, first guess at the structure, which DFT may not use (8 atoms): 12 s on 4 vCPUs (AMD EPYC).", "r²SCAN single point, 5 runs (8 atoms): from 8 s (256 k-points, light settings) to 18 s (256 k-points, spin-polarised, light settings) on 4 vCPUs (AMD EPYC), summing to 69 s.", "r²SCAN relaxation (8 atoms, 405 k-points, 5 steps): 22 s on 4 vCPUs (AMD EPYC).", "r²SCAN single point with band energies (8 atoms, 405 k-points, bands at 147 k-points): 35 s on 4 vCPUs (AMD EPYC).", "r²SCAN single point with density of states (8 atoms, 196 k-points, 1,568-point k-mesh for the density of states): 25 s on 4 vCPUs (AMD EPYC).", "r²SCAN+SOC single point with density of states (8 atoms, 196 k-points, 1,568-point k-mesh for the density of states): 21 s on 16 vCPUs (AMD EPYC).", "Together these used 16 vCPU-minutes."]}}